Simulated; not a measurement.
{"step": "Ru(EtCp)(dmpd)* + O* → Ru(cyclo[C(CHCH3)CHCHCHCH])(dmpd)* + OH*", "abbreviations": {"dmpd": "2,4-dimethylpentadienyl, C7H11", "EtCp": "ethylcyclopentadienyl, C7H9"}, "face": "Ru(10-11)", "about": "Part of a network of reactions for the thermal atomic layer deposition of Ru on itself. The slab was cut from the crystal at rev-vdW-DF2's lattice (a = 2.711, c = 4.276 Å), and is 6.5 Å thick, with its lowest 50% of atoms held. In rev-vdW-DF2 its surface energy is 10% above that of the lowest face that was tried, (0001). In rev-vdW-DF2's tests of this slab with Cl, CO and an adatom, a finer k-mesh than the energies' moved an energy of adsorption by up to 0.02 eV (1.0%), a wider cell (where the site was the same) by 0.008 eV (0.4%), and more held layers by 0.09 eV (4.8%), where the percentages are of those energies' mean size.", "method": "Plane-wave PAW DFT in our DFT code. rev-vdW-DF2 made the structures and vibrations, from starts that learned potentials proposed, and r²SCAN+rVV10, optB88-vdW and RPBE are single points on those structures. optB88-vdW is close kin to rev-vdW-DF2, so their agreement shows little, and RPBE has no dispersion, so it binds large fragments too weakly. A star marks what is adsorbed. Each fragment is alone in its cell on a clean face, where a film that grows is crowded and rough. Energies are electronic, with no zero-point energy unless they say so. The slab is Ru96, with its lowest 48 atoms held, in a cell of 1.59 nm² by 27.5 Å, with a dipole correction. Its k-mesh is 2×2 shifted for structures and 2×2 shifted for energies, which are extrapolated from a Gaussian smearing of 0.2 eV. Each energy had a search for lower electronic states. rev-vdW-DF2's also tested for a magnet, and the other methods have spin only where it found one. Wavenumbers are with the slab held still, so by the reduced mass the stretch of a bond to one of its atoms is too low, by up to about half where that atom is much the lighter. Reactants and products are each at their lowest found, and apart, from runs that aren't among those timed here. For a metal complex that any cycle doses, a whole silane, H2, O2, O3 and N2O, that is only among the forms in which it lands from the gas. Atoms count as bonded within 1.22 times the sum of their covalent radii plus 0.1 Å, and hollows of different stacking aren't told apart.", "search": "The learned potential PET-MAD began 18 scans and 40 guesses with the bonds half made, and refined the lowest, which it also tried at 24 other places. Another learned potential climbed from 32 copies of the lowest tops. DFT tried 4 of the lowest paths, and a lower one may exist. Moves between sites and conformers are taken to be faster than the step. One calculator jumped between all these structures, which is the likely cause of any warning on its trajectory's energy.", "known_errors": ["Against 15 barriers of small molecules on Ru, Rh, Ir and NiAl, derived from measurements (three are those of functionals that match molecular beams, one of them RPBE), the mean absolute error was 0.41 eV (46% of the mean size) in rev-vdW-DF2, 0.50 (55%) in r²SCAN+rVV10, 0.35 (39%) in optB88-vdW and 0.16 (18%) in RPBE. On average rev-vdW-DF2 put the 7 from the gas 0.56 eV (77%) too low, the 5 splittings on the surface 0.29 eV (31%) too low and the 3 recombinations 0.28 eV (22%) too high. In rev-vdW-DF2, 29 differences between them of over 0.2 eV (0.87 on average) were 58% off, and 86% had the right sign. So rev-vdW-DF2 missed our pass mark (0.2 eV and 25%, with differences under 50% off and 85% right in sign). RPBE met it. Trends between faces are barely tested. No measured case had a halogen, a precursor or a large ligand, or was on Mo or a silicide.", "In all 26 whole reactions that were checked against tabulated enthalpies (of metal halides, carbonyls and RuO₄), all four methods put the way from the gaseous precursor to the film too far uphill, by a mean 1.6 to 1.9 eV a molecule (47% to 57% of the mean size). Their spread doesn't show this error, and how it's shared among the steps is unknown.", "A random 162 steps were searched again on PET-MAD alone, about three times as hard and from another seed. In rev-vdW-DF2 its top was over 0.1 eV lower (about 14% of a typical barrier) in 24, and that much higher in 11. Only 10 of the lower ones were converged saddles that lead to the products, and those were at most 0.5 eV lower.", "As a test of the program alone, VASP made r²SCAN+rVV10 single points on the same structures for 1099 steps of smaller fragments without spin. Its barriers differed from our DFT code's by a mean 0.004 eV (0.6% of their mean size), and by at most 0.03."], "outcome": "The top is a saddle that was converged on DFT's forces, with a negative curvature along its mode. DFT relaxations from its two sides gave the structures before and after it. Those could stop at 0.05 eV/Å, so either may be a shelf and no true minimum.", "top_above_the_reactants_eV": {"rev-vdW-DF2": 1.54, "r²SCAN+rVV10": 1.66, "optB88-vdW": 1.54, "RPBE": 1.28, "range": "0.38 eV, 25% of their mean size (0.12 eV without RPBE)"}, "reaction_energy_eV": {"rev-vdW-DF2": -2.46, "r²SCAN+rVV10": -2.72, "optB88-vdW": -2.31, "RPBE": -1.23, "range": "1.49 eV, 68% of their mean size (0.41 eV without RPBE)", "signs": "agree"}, "rates": {"about": "By transition-state theory, at kT/h over the highest in free energy of the top and the two sides, with no tunnelling, diffusion or count of equivalent paths. Where two fragments meet, a constant is per site, and is to be multiplied by both coverages. The adsorbate's atoms vibrate harmonically on a rigid slab, with imaginary modes and those under 50 cm⁻¹ raised to that, which understates the entropy of what is loosely bound.", "°C": [200, 300, 400], "forward": {"rev-vdW-DF2_zero_point_change_to_the_top_eV": -0.13, "rev-vdW-DF2_prefactor_over_the_top_at_300_°C_per_s": "1.4e+13", "log10_rate_constant_per_s": {"rev-vdW-DF2": [-1.9, 0.8, 2.7], "r²SCAN+rVV10": [-3.3, -0.3, 1.7], "optB88-vdW": [-1.9, 0.8, 2.7], "RPBE": [0.8, 3.0, 4.6], "range": [4.1, 3.3, 2.9], "range_without_RPBE": [1.4, 1.1, 1.0]}}, "backward": {"rev-vdW-DF2_zero_point_change_to_the_top_eV": -0.04, "rev-vdW-DF2_prefactor_over_the_top_at_300_°C_per_s": "7.1e+13", "log10_rate_constant_per_s": {"rev-vdW-DF2": [-28.4, -21.0, -15.8], "r²SCAN+rVV10": [-32.4, -24.3, -18.7], "optB88-vdW": [-26.7, -19.6, -14.6], "RPBE": [-12.5, -7.9, -4.7], "range": [19.9, 16.4, 14.0], "range_without_RPBE": [5.7, 4.7, 4.1]}}}, "in_rev-vdW-DF2": {"apart": {"Ru(EtCp)(dmpd)*": "C to 1 Ru (×5)", "O*": "O to 3 Ru", "Ru(cyclo[C(CHCH3)CHCHCHCH])(dmpd)*": "Ru to 4 Ru; C to 1 Ru (×7); C to 2 Ru (×2)", "OH*": "O to 3 Ru"}, "along_the_path": {"before": {"eV_against_the_top_on_the_structures_mesh": -1.27, "parting_C24–H25_Å": 1.11, "forming_H25–O36_Å": 2.32, "bonded": "C to 1 Ru (×2); C to 2 Ru (×2); O to 4 Ru"}, "top": {"eV_against_the_top_on_the_structures_mesh": 0.0, "parting_C24–H25_Å": 1.59, "forming_H25–O36_Å": 1.09, "bonded": "C to 1 Ru (×2); C to 2 Ru (×2); O to 3 Ru"}, "after": {"eV_against_the_top_on_the_structures_mesh": -0.48, "parting_C24–H25_Å": 3.03, "forming_H25–O36_Å": 0.98, "bonded": "C to 1 Ru (×2); C to 2 Ru (×2); O to 4 Ru"}}, "at_the_top": {"bonds_to_the_slab_Å": {"C28–Ru(s)": [2.23], "C30–Ru(s)": [2.21, 2.35], "C32–Ru(s)": [2.2, 2.44], "C34–Ru(s)": [2.24], "O36–Ru(s)": [2.12, 2.25, 2.31]}, "own_bonds_Å": {"Ru1–C2": 2.14, "Ru1–C5": 2.15, "C2–C5": 1.44, "C5–C6": 1.51, "Ru1–C10": 2.17, "C5–C10": 1.44, "Ru1–C12": 2.14, "C10–C12": 1.44, "Ru1–C13": 2.14, "C12–C13": 1.44, "C12–C16": 1.51, "C20–C24": 1.5, "Ru1–C27": 2.26, "C24–C27": 1.41, "Ru1–C28": 2.27, "C27–C28": 1.48, "Ru1–C30": 2.33, "C28–C30": 1.5, "Ru1–C32": 2.32, "C30–C32": 1.5, "Ru1–C34": 2.3, "C27–C34": 1.48, "C32–C34": 1.51}, "bader_charge_e": -0.82, "bader_charges_e": {"Ru1": 0.71, "C2": -0.11, "C5": -0.07, "C6": 0.03, "C10": -0.1, "C12": -0.07, "C13": -0.1, "C16": 0.03, "C20": 0.03, "C24": -0.09, "C27": -0.09, "C28": -0.22, "C30": -0.25, "C32": -0.26, "C34": -0.21, "O36": -1.02}, "work_function_eV": {"clean": 5.2, "with_it": 4.02}, "d_band_centre_of_the_bonded_atoms_when_clean_eV": -1.38, "largest_move_of_a_slab_atom_Å": 0.1, "wavenumbers_cm-1": "580i 33 35 42 72 73 92 107 111 145 163 167 176 179 190 203 215 226 230 246 303 323 351 373 390 401 415 429 438 443 449 498 518 534 540 572 600 636 699 746 758 771 804 809 846 850 858 866 871 884 913 917 921 957 960 964 979 984 991 1002 1012 1016 1043 1045 1083 1123 1135 1177 1179 1201 1221 1263 1307 1343 1353 1357 1362 1367 1389 1418 1427 1429 1430 1435 1441 1447 1464 1476 1598 2613 2756 2887 2928 2930 2932 2984 2986 3005 3007 3007 3010 3011 3018 3035 3084 3094 3098 3107", "structure_Å": "Ru1 0.00 0.00 3.87; C2 0.86 1.11 5.48; H3 1.11 2.16 5.29; H4 0.33 0.96 6.43; C5 1.82 0.15 5.00; C6 3.13 0.61 4.41; H7 3.05 1.62 3.98; H8 3.50 -0.07 3.62; H9 3.90 0.65 5.20; C10 1.47 -1.23 4.87; H11 2.21 -1.86 4.36; C12 0.16 -1.80 5.01; C13 -0.93 -1.01 5.51; H14 -1.92 -1.43 5.33; H15 -0.86 -0.46 6.44; C16 -0.07 -3.18 4.44; H17 0.01 -3.93 5.23; H18 -1.09 -3.26 4.02; H19 0.65 -3.43 3.65; C20 -2.46 3.28 3.72; H21 -1.76 3.38 4.57; H22 -2.05 3.89 2.89; H23 -3.42 3.72 4.02; C24 -2.63 1.85 3.30; H25 -3.64 1.94 2.08; H26 -3.35 1.23 3.85; C27 -1.56 1.14 2.70; C28 -1.61 -0.28 2.29; H29 -2.35 -0.98 2.66; C30 -0.31 -0.65 1.65; H31 0.14 -1.67 1.81; C32 0.57 0.56 1.69; H33 1.67 0.45 1.91; C34 -0.24 1.67 2.30; H35 0.17 2.59 2.72; O36 -4.18 2.00 1.13; Ru(s) -1.80 -0.24 0.07; Ru(s) 0.26 -1.91 -0.25; Ru(s) 2.00 0.22 -0.26; Ru(s) -0.06 1.93 0.08; Ru(s) -2.65 2.31 -0.30; Ru(s) -4.40 0.23 -0.25; Ru(s) -4.66 3.99 0.05"}}, "notes": ["Ru(EtCp)(dmpd)* is taken as it lands from the gas, with no full bond from its Ru to the slab. A form with one may be much lower, and may be the one in which it lands on another face.", "Whatever has over nine atoms other than H is in a wider cell than the rest. Each energy is taken against its own cell's clean slab."], "doubts": ["Some of these results are doubtful; see the notes after them."], "notes_on_the_results": {"doubts": ["Ru(cyclo[C(CHCH3)CHCHCHCH])(dmpd)* has a ring that lies on the slab, and holds its Ru by only one carbon, so it's well on the way to splitting."]}, "run_times": ["a search for a fragment's poses with the learned potential PET-MAD (131 atoms): 1,392 s on 16 vCPUs (AMD EPYC).", "a search for a step's saddles with the learned potential PET-MAD (132 atoms): 2,872 s on 16 vCPUs (Intel Xeon).", "rev-vdW-DF2 search for a saddle and its ends in our DFT code, with the learned potential PET-MAD choosing the steps, 2 runs (132 atoms): 1,495 to 2,599 s each on 16 vCPUs (AMD EPYC).", "rev-vdW-DF2 relaxation of a slab in our DFT code (96 atoms): 107 s on 16 vCPUs (Intel Xeon).", "rev-vdW-DF2 single point on a slab in our DFT code, with a search for lower electronic states, 3 runs (96 to 132 atoms): 41 to 727 s each on 16 vCPUs (AMD EPYC).", "r²SCAN+rVV10 single point on a slab in our DFT code, with a search for lower electronic states, 2 runs (96 to 132 atoms): 284 to 1,161 s each on 16 vCPUs (AMD EPYC, Intel Xeon).", "optB88-vdW single point on a slab in our DFT code, with a search for lower electronic states, 2 runs (96 to 132 atoms): 58 to 128 s each on 16 vCPUs (AMD EPYC, Intel Xeon).", "RPBE single point on a slab in our DFT code, with a search for lower electronic states, 2 runs (96 to 132 atoms): 48 to 80 s each on 16 vCPUs (AMD EPYC, Intel Xeon).", "searches for saddles and their ends with a learned potential, and not DFT (132 atoms): 21 s on one shared H100.", "rev-vdW-DF2 force constants of an adsorbate by finite differences in our DFT code, 6 runs (132 atoms): 1,491 to 2,980 s each on 16 vCPUs (AMD EPYC, Intel Xeon)."]}